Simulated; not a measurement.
{"formula": "Pb2V2O5(SeO3)2", "space_group": "P-1", "property": "relaxed structure and ground state", "method": {"name": "LDA", "program": "dft", "in_general": "The crystal is relaxed with density functional theory in a plane-wave PAW code, using LDA, the local density approximation, with spin. DFT starts from a learned potential's guess (PET-MAD or PET-OMat) where that lies near the starting structure, and from the starting structure too where the guess goes far. A few collinear magnetic orders are tried wherever a moment survives, and the relaxation keeps the starting symmetry unless such an order lowers it. All this is at 0 K, for perfectly ordered crystals, without zero-point energy, spin–orbit coupling, a Hubbard U or long-range dispersion forces.", "caveats": ["Spin–orbit coupling, which is left out, may narrow this gap. In our tests on 186 insulators with lead, pooled over methods from PBE and r²SCAN to hybrids and G₀W₀, it took 0.3 eV off the gap in the median, and up to 1.4.", "Its PAW files were made for PBE, and in tests two programs' LDA formation energies typically differed by 0.01 eV per atom, and by 0.02 in oxides."]}, "structure": {"cell": {"a": 6.696, "b": 7.04, "c": 9.629, "alpha": 96.64, "beta": 93.04, "gamma": 95.92}, "sites": [["Pb", "2i", 0.1294, 0.448, 0.2569], ["Pb", "2i", 0.1691, 0.1427, 0.9017], ["V", "2i", 0.3396, 0.9441, 0.2436], ["V", "2i", 0.3397, 0.8377, 0.5485], ["Se", "2i", 0.341, 0.6576, 0.945], ["Se", "2i", 0.3358, 0.3986, 0.5964], ["O", "2i", 0.1166, 0.746, 0.9205], ["O", "2i", 0.1175, 0.7186, 0.5275], ["O", "2i", 0.1374, 0.7802, 0.2222], ["O", "2i", 0.2236, 0.4006, 0.7488], ["O", "2i", 0.2587, 0.1254, 0.1717], ["O", "2i", 0.2773, 0.4674, 0.0373], ["O", "2i", 0.3334, 0.0283, 0.4337], ["O", "2i", 0.361, 0.9702, 0.7105], ["O", "2i", 0.4491, 0.7072, 0.3669], ["O", "2i", 0.4589, 0.8236, 0.0846], ["O", "2i", 0.4673, 0.6294, 0.6207]], "relaxed_in": "LDA", "starting_structure": "a measured one from the Crystallography Open Database", "before_relaxation": {"space_group": "P-1", "cell": {"a": 6.832, "b": 7.181, "c": 9.857, "alpha": 96.03, "beta": 93.66, "gamma": 95.45}, "sites": [["Pb", "2i", 0.1366, 0.4492, 0.2531], ["Pb", "2i", 0.1778, 0.1435, 0.8967], ["V", "2i", 0.3343, 0.9421, 0.2479], ["V", "2i", 0.3427, 0.8411, 0.5517], ["Se", "2i", 0.3335, 0.6621, 0.953], ["Se", "2i", 0.3416, 0.403, 0.6021], ["O", "2i", 0.1173, 0.7511, 0.9223], ["O", "2i", 0.1202, 0.7345, 0.5298], ["O", "2i", 0.1332, 0.785, 0.2276], ["O", "2i", 0.2287, 0.3922, 0.7468], ["O", "2i", 0.2608, 0.1207, 0.175], ["O", "2i", 0.2685, 0.4733, 0.0389], ["O", "2i", 0.3345, 0.0283, 0.4327], ["O", "2i", 0.3615, 0.972, 0.7088], ["O", "2i", 0.4472, 0.7025, 0.3676], ["O", "2i", 0.451, 0.8193, 0.0872], ["O", "2i", 0.4632, 0.6279, 0.6275]]}}, "values": {"volume_Å3_per_atom": 13.16, "density_g_per_cm3": 6.31, "formation_energy_eV_per_atom": -1.828, "band_gap_eV": 2.28, "least_direct_gap_eV": 2.36, "magnetic_order": "none"}, "measured": ["Measured at an unlisted temperature: a = 6.832 Å, b = 7.181 Å, c = 9.857 Å, α = 96.03°, β = 93.66° and γ = 95.45° (Li et al., Inorganic Chemistry, 2010; COD 4315913). The relaxed volume is 6.3% smaller. In the measured cell, the relaxed fractional coordinates put every atom within 0.12 Å of its measured place."], "notes_on_the_results": {"notes": ["Relaxed Pb₂V₂O₅(SeO₃)₂: space group P-1, 34 atoms in the primitive cell, 13.16 Å³ per atom, 6.31 g/cm³", "Neighbours: Pb1 has 9 O at 2.39 to 3.05 Å. Pb2 has 8 O at 2.46 to 2.81 Å [1 more O at 3.26 Å]. V1 has 6 O (5 at 1.65 to 2.04 and 1 at 2.31 Å) [VO₆ octahedron, uneven bonds, angles 72 to 103°]. V2 has 6 O at 1.62 to 2.28 Å [VO₆ octahedron, uneven bonds, angles 77 to 108°]. Se1 and Se2 have 3 O at 1.68 to 1.77 Å [SeO₃ trigonal pyramid]. O1 has 1 Se at 1.70 Å and 3 Pb (1 at 2.49, 1 at 2.75 and 1 at 2.81 Å). O2 has 1 V at 1.62 Å and 2 Pb at 2.99 and 3.05 Å. O3 and O5 have 1 V at 1.65 to 1.67 Å and 2 Pb at 2.40 to 2.66 Å. O4 and O6 have 1 Se at 1.68 to 1.72 Å and 2 Pb at 2.39 to 2.69 Å. O7 has 3 V (1 at 1.84, 1 at 1.86 and 1 at 2.28 Å, the nearest two 115° apart). O8 has 2 V at 1.71 and 2.04 Å (107° apart) and 1 Pb at 2.56 Å. O9 has 1 Se at 1.73 Å, 2 V at 2.08 and 2.31 Å and 1 Pb at 2.75 Å. O10 has 1 Se at 1.77 Å, 1 V at 1.92 Å (Se–O–V 128°) and 1 Pb at 2.47 Å. O11 has 1 Se at 1.75 Å, 1 V at 1.95 Å (Se–O–V 118°) and 1 Pb at 3.02 Å. The shortest V–V distance is 3.02 Å, Pb–V 3.58 Å and Pb–Pb 3.63 Å.", "Formation energy: −1.828 eV per atom, from fcc Pb (space group Fm-3m), bcc V (space group Im-3m), trigonal Se (space group P3_121) and O₂ molecules.", "Magnetism: no moments survive from a start with parallel spins.", "Band gap (LDA): 2.28 eV, indirect, from a point near k = (0.19, 0.07, −0.46) to a point near k = (−0.36, 0.38, 0.35). The least direct gap is 2.36 eV, at a point near k = (0.47, −0.54, 0.36). Spin–orbit coupling, which is left out, may narrow this gap. In our tests on 186 insulators with lead, pooled over methods from PBE and r²SCAN to hybrids and G₀W₀, it took 0.3 eV off the gap in the median, and up to 1.4. Here k is in the reciprocal axes of the conventional cell."]}, "run_times": {"this_calculation": ["The learned potential PET-OMat, first guess at the structure, which DFT may not use (34 atoms): 12 s on 4 vCPUs (AMD EPYC).", "LDA single point, 2 runs (34 atoms): 9 s (24 k-points, spin-polarised) and 16 s (96 k-points) on 16 vCPUs (AMD EPYC).", "LDA relaxation (34 atoms, 24 k-points, 9 steps): 36 s on 16 vCPUs (AMD EPYC).", "LDA single point with band energies, 3 runs (34 atoms, 24 k-points): from 13 s (bands at 60 k-points) to 17 s (bands at 75 k-points) on 16 vCPUs (AMD EPYC), summing to 46 s.", "Together these used 29 vCPU-minutes."]}}